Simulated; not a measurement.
{"formula": "LaAg2Si2", "space_group": "I4/mmm", "property": "Bader charges", "method": {"name": "r²SCAN, with Bader's analysis of the density", "program": "our DFT code", "known_error": "In our tests on over 100 crystals, our DFT code's and VASP's mean charges of an element differed by 0.01 e in the median, and by about 0.3 e at most, in perchlorates, where our DFT code's match a calculation with all the electrons."}, "notes": ["A Bader charge is not an oxidation state: in a salt it's usually smaller, and in an alloy it also counts how the atoms share the space.", "Our own script averages the atoms' charges, and gives any maximum of the density on a bond between two like atoms of a non-metal or metalloid to those atoms.", "Electrons between the atoms, as in an electride, count as an atom's unless the density has a maximum there."], "structure": {"cell": {"a": 4.312, "c": 10.633}, "sites": [["La", "2a", 0, 0, 0], ["Ag", "4d", 0, 0.5, 0.25], ["Si", "4e", 0, 0, 0.3899]], "relaxed_in": "r²SCAN", "starting_structure": "a measured one from the Crystallography Open Database"}, "values": {"mean_charges_e": {"La": 1.56, "Ag": -0.35, "Si": -0.43}, "mean_basin_volumes_Å3": {"La": 21.8, "Ag": 19.5, "Si": 19.1}}, "ground_state": {"method": "r²SCAN", "program": "our DFT code", "energy_above_hull_meV_per_atom": 0, "magnetic_order": "none"}, "run_times": {"this_property": ["Our DFT code, r²SCAN single point with Bader charges (5 atoms, 864 k-points): 7 s on 4 vCPUs (AMD EPYC)."]}}